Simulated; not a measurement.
{"material": "Ag(001) on Si₃N₄(10−10) (β-silicon nitride structure)", "family": "metal films on covalent crystals", "design": {"metal": "Ag(001)", "substrate": "Si3N4(10-10)"}, "interface": "Ag(001) on Si₃N₄(10−10) (β-silicon nitride structure)", "metal_structure": "fcc", "model": "A clean film on a clean face, at 0 K. It is strained to a common cell with at least six of its atoms to a layer, and never to a smaller one or a multiple of that, even where the two lattices match, so it usually meets the face at many different sites. The work of adhesion is the work to part them, or twice the metal's surface energy if that is less. The contact angle follows from it by the Young–Dupré equation.", "method": "r²SCAN+rVV10 with PAW at 450 eV, in the DFT code. The learned potential PET-MAD searched for the face's reconstruction and the film's placing, and DFT relaxed the lowest that it found, with the ceramic's lower half held and the film's outer layers rigid. There is no dipole correction. Each material's crystal and surface energy, and an insulator's band edges, were calculated once beforehand, and aren't among this design's timed runs.", "check_against_measurements": {"summary": "This method failed its check. The work of adhesion was compared with published wetting, mostly read at second hand. Nearly all is of liquid drops, whose works were divided by 0.78, the median ratio of the liquids' measured tensions to the calculated surface energies. On 27 pairs, changes were 0.65 J/m² off, where 0.45 was allowed and predicting none gives 0.61, and the values were 0.7 J/m² too high on average, perhaps because the measured faces were oxidised. Changes of metal on one crystal were 0.44 off, against 0.70, and changes of crystal 0.92, against 0.36. The angle was not scored, and the height and the barrier are unchecked. Only six of the listed crystals were compared, and no film of Sb, Bi or a compound.", "properties": {}}, "work_of_adhesion_J_per_m2": 1.58, "work_to_part_J_per_m2": 1.58, "work_to_part_before_sides_relax_J_per_m2": 2.44, "work_to_part_by_PET_MAD_J_per_m2": 0.49, "given_back_as_sides_relax_J_per_m2": {"film": 0.16, "ceramic": 0.7}, "contact_angle_degrees": 77, "metal_surface_energy_J_per_m2": 1.29, "ceramic_surface_energy_mean_of_both_faces_J_per_m2": 2.86, "first_layer_above_highest_ceramic_atom_angstrom": 1.97, "first_layer_to_nearest_ceramic_atom": {"Ag–Si": {"least_angstrom": 2.48, "mean_angstrom": 2.9, "film_atoms": 8, "film_atoms_near_the_least": 3, "near_means_within_angstrom": 0.35}, "Ag–N": {"least_angstrom": 2.22, "mean_angstrom": 2.58, "film_atoms": 8, "film_atoms_near_the_least": 3, "near_means_within_angstrom": 0.35}}, "in_the_top_angstrom_of_a_cell_of_the_bare_face": "3 N and 3 Si", "area_angstrom2": 66.2, "film_principal_strains": [0.0582, -0.0588], "angle_as_laid_between_film_shortest_in_plane_bond_and_face_shortest_repeat_degrees": 20.5, "k_mesh": [4, 3, 1], "electron_barrier_with_HSE06_edges_eV": 3.9, "ceramic_HSE06_gap_on_its_mesh_eV": 5.77, "barrier_range_over_the_middle_atoms_eV": 0.98, "barrier_definition": "The bulk's HSE06 conduction edge, lined up on the electrostatic potential at the slab's middle atoms, less the slab's r²SCAN+rVV10 Fermi level. The range is the span of those atoms' line-ups. That span is between single sites of a thin, relaxed slab, and isn't the mean's error. In 173 test designs the innermost atoms alone moved the mean by at most about 0.25 eV.", "bulk_HSE06_and_r2SCAN_edges_seconds_on_16_CPUs": 40, "structure_relaxed_by_PET_MAD": {"cell_angstrom": [[-7.595, 2.904, 0.0], [0.0, -8.712, 0.0], [0.0, 0.0, 30.963]], "elements": ["Si", "Si", "Si", "N", "N", "N", "N", "N", "N", "N", "N", "N", "Si", "Si", "Si", "Si", "Si", "Si", "N", "N", "N", "N", "N", "N", "Si", "Si", "Si", "Si", "Si", "Si", "N", "N", "N", "N", "N", "N", "N", "N", "N", "Si", "Si", "Si", "Si", "Si", "Si", "N", "N", "N", "N", "N", "N", "N", "N", "N", "Si", "Si", "Si", "Si", "Si", "Si", "N", "N", "N", "N", "N", "N", "Si", "Si", "Si", "Si", "Si", "Si", "N", "N", "N", "N", "N", "N", "N", "N", "N", "Si", "Si", "Si", "Ag", "Ag", "Ag", "Ag", "Ag", "Ag", "Ag", "Ag", "Ag", "Ag", "Ag", "Ag", "Ag", "Ag", "Ag", "Ag", "Ag", "Ag", "Ag", "Ag", "Ag", "Ag", "Ag", "Ag", "Ag", "Ag", "Ag", "Ag", "Ag", "Ag", "Ag", "Ag"], "positions_angstrom": [[-6.897, -5.082, 6.013], [-6.897, -2.178, 6.013], [-6.897, 0.726, 6.013], [-3.353, -3.631, 5.623], [-3.353, -0.727, 5.623], [-3.353, -6.535, 5.623], [-6.223, -3.63, 5.5], [-6.223, -0.726, 5.5], [-6.223, 2.178, 5.5], [-0.947, -5.082, 6.26], [-0.947, -2.178, 6.26], [-0.947, -7.986, 6.26], [-1.952, -3.63, 6.452], [-1.952, -0.726, 6.452], [-1.952, -6.534, 6.452], [-4.714, -3.63, 6.474], [-4.714, -0.726, 6.474], [-4.714, -6.534, 6.474], [-5.263, -5.082, 7.446], [-5.263, -2.178, 7.446], [-5.263, 0.726, 7.446], [-2.349, -3.63, 8.165], [-2.349, -0.726, 8.165], [-2.349, -6.534, 8.165], [-2.426, -5.082, 9.063], [-2.426, -2.178, 9.063], [-2.426, 0.726, 9.063], [-5.419, -5.082, 9.233], [-5.419, -2.178, 9.233], [-5.419, 0.726, 9.233], [-6.279, -3.63, 9.655], [-6.279, -0.726, 9.655], [-6.279, 2.178, 9.655], [-1.037, -5.082, 10.09], [-1.037, -2.178, 10.09], [-1.037, -7.986, 10.09], [-3.875, -5.082, 10.01], [-3.875, -2.178, 10.01], [-3.875, 0.726, 10.01], [-0.212, -3.63, 10.495], [-0.212, -0.726, 10.495], [-0.212, -6.534, 10.495], [-3.653, -5.085, 11.715], [-3.651, -2.18, 11.715], [-3.652, 0.725, 11.715], [-7.566, -0.726, 12.23], [-7.567, 2.18, 12.227], [-7.567, -3.628, 12.23], [-2.833, -3.634, 12.178], [-2.833, -0.726, 12.176], [-2.832, -6.535, 12.181], [-5.167, -5.086, 12.594], [-5.165, -2.18, 12.594], [-5.166, 0.722, 12.593], [-6.028, -3.632, 12.974], [-6.028, -0.73, 12.979], [-6.03, 2.172, 12.976], [-1.422, -3.635, 13.155], [-1.422, -0.725, 13.152], [-1.42, -6.536, 13.159], [-1.449, -5.084, 14.102], [-1.46, -2.178, 14.085], [-1.452, -7.988, 14.098], [-6.22, -3.632, 14.794], [-6.224, -0.731, 14.802], [-6.231, 2.167, 14.791], [-6.812, -5.093, 15.714], [-6.83, -2.184, 15.736], [-6.835, 0.723, 15.73], [-1.996, -5.09, 15.759], [-2.012, -2.186, 15.734], [-1.991, -7.997, 15.758], [-3.003, -3.639, 15.923], [-3.004, -0.729, 15.924], [-2.992, -6.545, 15.944], [-5.311, -5.085, 16.714], [-5.313, -2.184, 16.721], [-5.328, 0.722, 16.729], [-0.591, -5.106, 16.653], [-0.61, -2.214, 16.624], [-0.571, -8.007, 16.63], [-4.671, -3.637, 16.126], [-4.671, -0.728, 16.137], [-4.657, -6.541, 16.166], [-0.926, -2.65, 18.947], [-5.374, -1.494, 19.359], [-4.114, -3.967, 19.392], [-3.182, -6.562, 19.353], [-2.714, -0.568, 19.291], [-0.546, -5.403, 19.036], [-7.766, -5.294, 18.937], [-5.922, 1.264, 19.338], [-0.426, -1.08, 21.274], [-4.276, 0.349, 21.41], [-3.31, -2.22, 21.396], [-2.192, -4.679, 21.275], [-1.392, -7.282, 21.342], [-7.141, -0.73, 21.322], [-6.336, -3.356, 21.192], [-5.148, -5.757, 21.357], [-1.395, -2.915, 23.425], [-5.192, -1.463, 23.425], [-4.243, -4.004, 23.425], [-3.294, -6.545, 23.425], [-2.344, -0.374, 23.425], [-0.446, -5.456, 23.425], [-7.091, -5.093, 23.425], [-6.142, 1.078, 23.425], [-0.446, -1.1, 25.463], [-4.243, 0.352, 25.463], [-3.294, -2.189, 25.463], [-2.344, -4.73, 25.463], [-1.395, -7.271, 25.463], [-7.091, -0.737, 25.463], [-6.142, -3.278, 25.463], [-5.192, -5.819, 25.463]]}, "structure_relaxed_by_DFT": {"cell_angstrom": [[-7.595, 2.904, 0.0], [0.0, -8.712, 0.0], [0.0, 0.0, 30.963]], "elements": ["Si", "Si", "Si", "N", "N", "N", "N", "N", "N", "N", "N", "N", "Si", "Si", "Si", "Si", "Si", "Si", "N", "N", "N", "N", "N", "N", "Si", "Si", "Si", "Si", "Si", "Si", "N", "N", "N", "N", "N", "N", "N", "N", "N", "Si", "Si", "Si", "Si", "Si", "Si", "N", "N", "N", "N", "N", "N", "N", "N", "N", "Si", "Si", "Si", "Si", "Si", "Si", "N", "N", "N", "N", "N", "N", "Si", "Si", "Si", "Si", "Si", "Si", "N", "N", "N", "N", "N", "N", "N", "N", "N", "Si", "Si", "Si", "Ag", "Ag", "Ag", "Ag", "Ag", "Ag", "Ag", "Ag", "Ag", "Ag", "Ag", "Ag", "Ag", "Ag", "Ag", "Ag", "Ag", "Ag", "Ag", "Ag", "Ag", "Ag", "Ag", "Ag", "Ag", "Ag", "Ag", "Ag", "Ag", "Ag", "Ag", "Ag"], "positions_angstrom": [[-6.897, -5.082, 6.013], [-6.897, -2.178, 6.013], [-6.897, 0.726, 6.013], [-3.353, -3.631, 5.623], [-3.353, -0.727, 5.623], [-3.353, -6.535, 5.623], [-6.223, -3.63, 5.5], [-6.223, -0.726, 5.5], [-6.223, 2.178, 5.5], [-0.947, -5.082, 6.26], [-0.947, -2.178, 6.26], [-0.947, -7.986, 6.26], [-1.952, -3.63, 6.452], [-1.952, -0.726, 6.452], [-1.952, -6.534, 6.452], [-4.714, -3.63, 6.474], [-4.714, -0.726, 6.474], [-4.714, -6.534, 6.474], [-5.263, -5.082, 7.446], [-5.263, -2.178, 7.446], [-5.263, 0.726, 7.446], [-2.349, -3.63, 8.165], [-2.349, -0.726, 8.165], [-2.349, -6.534, 8.165], [-2.426, -5.082, 9.063], [-2.426, -2.178, 9.063], [-2.426, 0.726, 9.063], [-5.419, -5.082, 9.233], [-5.419, -2.178, 9.233], [-5.419, 0.726, 9.233], [-6.279, -3.63, 9.655], [-6.279, -0.726, 9.655], [-6.279, 2.178, 9.655], [-1.037, -5.082, 10.09], [-1.037, -2.178, 10.09], [-1.037, -7.986, 10.09], [-3.875, -5.082, 10.01], [-3.875, -2.178, 10.01], [-3.875, 0.726, 10.01], [-0.212, -3.63, 10.495], [-0.212, -0.726, 10.495], [-0.212, -6.534, 10.495], [-3.636, -5.083, 11.733], [-3.636, -2.178, 11.732], [-3.636, 0.727, 11.732], [-7.599, -0.725, 12.209], [-7.598, 2.179, 12.208], [-7.6, -3.63, 12.209], [-2.813, -3.631, 12.205], [-2.812, -0.724, 12.203], [-2.812, -6.534, 12.21], [-5.206, -5.082, 12.432], [-5.206, -2.178, 12.43], [-5.207, 0.724, 12.428], [-6.028, -3.63, 12.906], [-6.027, -0.727, 12.909], [-6.026, 2.176, 12.906], [-1.406, -3.63, 13.234], [-1.404, -0.722, 13.231], [-1.403, -6.534, 13.24], [-1.438, -5.08, 14.188], [-1.46, -2.172, 14.174], [-1.442, -7.988, 14.191], [-6.205, -3.63, 14.614], [-6.198, -0.729, 14.617], [-6.196, 2.17, 14.613], [-6.274, -5.085, 15.568], [-6.3, -2.181, 15.581], [-6.295, 0.723, 15.576], [-1.513, -5.075, 15.941], [-1.524, -2.18, 15.918], [-1.496, -7.982, 15.945], [-2.396, -3.626, 16.365], [-2.388, -0.72, 16.401], [-2.388, -6.536, 16.365], [-4.782, -5.093, 16.49], [-4.781, -2.186, 16.467], [-4.792, 0.727, 16.516], [0.006, -5.07, 16.652], [-0.009, -2.17, 16.61], [0.029, -7.974, 16.629], [-3.987, -3.639, 16.971], [-4.0, -0.736, 16.967], [-3.978, -6.527, 16.993], [-0.179, -3.237, 18.577], [-4.631, -1.969, 19.173], [-3.699, -4.511, 19.279], [-2.644, -6.99, 19.159], [-1.989, -1.01, 19.025], [0.145, -5.991, 18.73], [-7.032, -5.843, 18.639], [-5.267, 0.737, 19.114], [0.148, -1.587, 20.97], [-3.604, -0.15, 21.166], [-2.628, -2.716, 21.131], [-1.537, -5.178, 21.002], [-0.767, -7.779, 21.022], [-6.523, -1.195, 21.029], [-5.751, -3.801, 21.011], [-4.62, -6.284, 21.177], [-0.782, -3.406, 23.127], [-4.58, -1.954, 23.127], [-3.63, -4.495, 23.127], [-2.681, -7.036, 23.127], [-1.731, -0.865, 23.127], [0.168, -5.947, 23.127], [-6.478, -5.584, 23.127], [-5.529, 0.587, 23.127], [0.168, -1.591, 25.165], [-3.63, -0.139, 25.165], [-2.681, -2.68, 25.165], [-1.731, -5.221, 25.165], [-0.782, -7.762, 25.165], [-6.478, -1.228, 25.165], [-5.529, -3.769, 25.165], [-4.579, -6.31, 25.165]]}, "notes_on_the_results": {"warnings": ["The ceramic's top, from which the height is taken, is at its highest Si, and 0.28 Å above the bare face's. Of the atoms in its outer 1 Å, 6 of 9 Si have risen by 0.14 to 0.82 Å, 3 of 9 N have risen by 0.25 to 0.41 Å, 3 of 9 Si have sunk by 0.14 to 0.19 Å and 3 of 9 N have sunk by 0.19 to 0.24 Å. The rest have kept their heights within 0.1 Å."]}, "run_times": ["search of a film's placings with PET-MAD (116 atoms): 82 s on 16 vCPUs (Intel Xeon).", "r²SCAN+rVV10 relaxation of a slab, 6 runs (32 to 116 atoms): 50 to 2,210 s each on 16 vCPUs (AMD EPYC, Intel Xeon).", "r²SCAN+rVV10 levels of a slab (116 atoms): 98 s on 16 vCPUs (Intel Xeon)."]}